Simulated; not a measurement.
{"formula": "Sc3Pd4Zn", "space_group": "R-3m", "property": "plasma frequency and Fermi velocity", "method": {"name": "r²SCAN", "program": "The DFT code and BoltzTraP2 26.3.1", "known_error": "In our tests on 28 metals, its plasma frequencies missed the measured ones by 13% in the median and were mostly too high, most of all in the magnets Fe and FeSn, at 1.7 and 2.6 times the measured."}, "notes": ["BoltzTraP2 interpolated the bands from 396 irreducible k-points. The sums over the Fermi surface are at 300 K, without spin–orbit coupling. The plasma frequency is Drude's, unscreened. All electrons are taken to have one mean free path λ, which isn't calculated. Correlations that make electrons heavier are left out."], "values": {"plasma_frequency_eV": 5.36, "rms_fermi_velocity_1e5_m_per_s": 5.64, "resistivity_times_mean_free_path_1e-16_ohm_m2": 10.2, "lowest_plasma_frequency_eV": 5.28, "highest_plasma_frequency_eV": 5.53, "resistivity_times_mean_free_path_along_best_axis_1e-16_ohm_m2": 9.79, "resistivity_times_mean_free_path_along_worst_axis_1e-16_ohm_m2": 10.4}, "structure": {"cell": {"a": 4.57, "c": 22.322}, "sites": [["Sc", "3a", 0, 0, 0], ["Sc", "6c", 0, 0, 0.2443], ["Pd", "6c", 0, 0, 0.1229], ["Pd", "6c", 0, 0, 0.375], ["Zn", "3b", 0, 0, 0.5]], "relaxed_in": "r²SCAN", "starting_structure": "a calculated one from the Alexandria database"}, "ground_state": {"method": "r²SCAN", "program": "dft", "energy_above_hull_meV_per_atom": 21, "magnetic_order": "none"}, "notes_on_the_results": {"notes": ["The plasma frequency is 5.28 eV in the ab plane and 5.53 along c, with a root mean square of 5.36. On their own k-mesh, these sums have 0.58 states per eV and atom at the Fermi level.", "The resistivity times λ is 10.4 × 10⁻¹⁶ Ω m² in the ab plane and 9.79 along c, with a harmonic mean of 10.2."]}, "run_times": {"this_property": ["r²SCAN single point with band energies (8 atoms, 392 k-points, bands at 58 k-points): 14 s on 4 vCPUs (AMD EPYC).", "r²SCAN single point with band energies, 4 runs (8 atoms, 392 k-points): from 9 s (bands at 169 k-points) to 14 s (bands at 320 k-points) on 16 vCPUs (AMD EPYC), summing to 45 s.", "BoltzTraP2, band interpolation and Boltzmann transport, 3 runs (8 atoms): from 6 s (5 bands, 396 irreducible k-points) to 9 s (5 bands, 169 irreducible k-points) on 4 vCPUs (AMD EPYC), summing to 22 s.", "Together these used 14 vCPU-minutes."]}}